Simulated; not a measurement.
{"material": "RhPb on GaSb(110)", "family": "metallic compounds on III–V and II–VI semiconductors", "design": {"semiconductor": "GaSb", "face": "(110)", "contact": "RhPb"}, "name": "RhPb on GaSb(110)", "semiconductor": "GaSb", "semiconductor_face": "(110)", "contact": "RhPb", "contact_structure": "relaxed from COD 1537877", "contact_space_group": "P6/mmm", "spin": "none, so any magnetic order is left out", "terminating_element": null, "segregated_element": null, "method": "Periodic cells of alternating semiconductor and contact, each with two interfaces and its own orientation of the contact, which takes the strain. The learned potential PET-MAD chose each cell's endings and arrangement. Our DFT code then relaxed all but the semiconductor's middle in r²SCAN (PAW, 480 eV). A barrier joins r²SCAN's Fermi level to the bulk's HSE06 band edges through the electrostatic potential in that middle, with spin–orbit coupling in the valence edge. It and the interface energy are means of the cell's two interfaces. The interface energy is against the bulk semiconductor and the strained contact, whose strain energy is the learned potential's, at the chemical potentials given, which are in the middle of any range that is left free, and against the pure element for any added atoms. That with no reservoir has each cell at the potentials that favour it least, of those that the two crystals allow. A relaxation has settled once its forces are under 0.12 eV/Å and the next step promises under 0.03 eV, or once they are under 0.35 eV/Å and two steps have gained under 0.03 eV.", "check_against_measurements": {"summary": "This method failed its comparison with measurements on such contacts. Against 47 published barriers of cleanly laid contacts on III–V crystals, nearly all pure metals and two on an antimony-covered face, it was 0.30 eV off (root mean square), and 0.19 eV too low on average. The difference between two contacts on one crystal was 0.22 eV off, which is worse than the 0.17 eV of predicting none, though the difference between two semiconductors under one metal did beat that. These compounds, the ordered alloys and interface energies are unchecked. So these values are this method's, and aren't known to be a real contact's.", "properties": {}}, "notes": ["with one cell, the barrier is that of the arrangement found, and another search could give a different one", "every interface is clean and at 0 K; the search lets the outer 3 to 4 Å of each crystal mix, which for a reactive metal can take up most or all of the contact, as that may be only 11 Å thick", "the search is short and can miss the lowest arrangement, and the barriers have no image lowering or band bending", "the k-mesh is shifted to leave out the zone's centre, so states at a band's very edge aren't sampled; a negative barrier means that the Fermi level lies in the band, and its size is rough", "VASP supplied the band edges' small steps from the k-mesh to the true extrema, and the spin–orbit shift"], "electron_barrier_eV": 0.43, "hole_barrier_eV": 0.11, "hse06_band_gap_eV": 0.54, "interface_energy_J_per_m2": 0.37, "interface_energy_with_no_reservoir_J_per_m2": 0.41, "values_are": "means over the cells", "cells_without_a_result": 0, "barrier_standard_error_eV": 0.14, "barrier_standard_error_is": "from the 0.14 eV by which such a contact's cells usually scatter", "chemical_potentials_against_the_elements_eV": {"Ga": -0.23, "Sb": -0.23, "Rh": -0.15, "Pb": -0.15}, "cells": [{"contact_face": "(11-21)", "contact_strains_percent": [6.8, -4.8], "area_angstrom2": 106.4, "formula": "Ga52Pb36Rh39Sb52", "electron_barrier_eV": 0.43, "hole_barrier_eV": 0.11, "interface_energy_J_per_m2": 0.37, "k_mesh": [4, 2, 1], "largest_force_eV_per_angstrom": 0.105, "relaxation_settled": true, "thickest_mixed_layer_angstrom": 1.3, "contact_atoms": 75, "contact_atoms_over_3.6_angstrom_from_the_semiconductors": 46, "structure_from_the_learned_potential": {"lattice_angstrom": [[4.336, 6.132, 0.0], [-13.008, 6.132, 0.0], [1.605, 2.998, 42.747]], "species": ["Pb", "Pb", "Rh", "Rh", "Rh", "Pb", "Pb", "Pb", "Rh", "Rh", "Pb", "Rh", "Pb", "Rh", "Pb", "Ga", "Ga", "Rh", "Rh", "Ga", "Sb", "Ga", "Ga", "Sb", "Sb", "Sb", "Sb", "Sb", "Ga", "Sb", "Sb", "Ga", "Ga", "Ga", "Ga", "Ga", "Sb", "Sb", "Ga", "Ga", "Sb", "Sb", "Sb", "Sb", "Sb", "Sb", "Ga", "Ga", "Ga", "Ga", "Sb", "Sb", "Sb", "Sb", "Ga", "Ga", "Ga", "Ga", "Sb", "Sb", "Sb", "Sb", "Ga", "Ga", "Ga", "Ga", "Sb", "Sb", "Sb", "Sb", "Ga", "Ga", "Ga", "Ga", "Sb", "Sb", "Sb", "Sb", "Ga", "Ga", "Ga", "Ga", "Sb", "Sb", "Sb", "Sb", "Ga", "Ga", "Ga", "Ga", "Sb", "Ga", "Sb", "Sb", "Ga", "Ga", "Ga", "Sb", "Ga", "Ga", "Sb", "Sb", "Sb", "Ga", "Sb", "Ga", "Sb", "Ga", "Ga", "Ga", "Sb", "Sb", "Ga", "Sb", "Rh", "Ga", "Ga", "Sb", "Rh", "Sb", "Rh", "Ga", "Sb", "Sb", "Pb", "Rh", "Rh", "Pb", "Pb", "Rh", "Pb", "Rh", "Pb", "Pb", "Rh", "Pb", "Pb", "Rh", "Rh", "Rh", "Pb", "Rh", "Pb", "Pb", "Pb", "Rh", "Rh", "Pb", "Pb", "Rh", "Rh", "Rh", "Rh", "Pb", "Pb", "Pb", "Pb", "Rh", "Rh", "Pb", "Pb", "Rh", "Rh", "Rh", "Rh", "Pb", "Pb", "Pb", "Pb", "Rh", "Rh", "Pb", "Pb", "Rh", "Rh", "Rh", "Rh", "Pb", "Pb"], "cartesian_positions_angstrom": [[-4.09, 9.05, -16.487], [1.961, 5.921, -16.084], [-3.449, 4.414, -16.11], [-10.096, 7.358, -15.978], [-9.651, 10.115, -14.877], [-5.824, 5.407, -14.793], [0.779, 2.409, -14.801], [-4.683, 2.29, -14.655], [-8.809, 5.102, -14.657], [-2.007, 2.197, -14.651], [-7.152, 11.288, -14.514], [-3.638, 6.911, -14.647], [-2.043, 4.843, -13.825], [-6.916, 3.269, -13.638], [-9.035, 7.762, -13.511], [-4.969, 8.899, -13.653], [2.166, 4.502, -12.824], [-0.04, 3.64, -12.471], [-8.86, 11.934, -12.392], [-7.911, 5.102, -12.32], [-2.052, 1.455, -12.12], [-4.186, 6.31, -12.114], [-0.011, 6.126, -11.852], [-2.065, 7.844, -11.684], [-6.5, 7.68, -11.814], [-11.462, 7.654, -11.704], [-8.743, 10.789, -10.03], [-4.291, 4.662, -9.897], [-2.195, 3.014, -9.856], [-8.69, 4.666, -9.774], [-0.01, 4.517, -9.694], [-6.56, 9.279, -9.719], [-6.489, 3.212, -9.549], [-10.825, 9.145, -9.6], [-8.706, 12.188, -7.693], [-4.309, 6.113, -7.642], [-2.159, 1.53, -7.63], [-6.48, 7.688, -7.592], [-8.648, 6.172, -7.576], [0.007, 6.164, -7.558], [-2.156, 7.666, -7.533], [-10.859, 7.598, -7.502], [-8.672, 4.599, -5.42], [-4.336, 4.599, -5.42], [-8.672, 10.731, -5.42], [0.0, 4.599, -5.42], [-6.504, 9.198, -5.42], [-6.504, 3.066, -5.42], [-10.84, 9.198, -5.42], [-2.168, 3.066, -5.42], [-6.504, 7.665, -3.252], [-2.168, 7.665, -3.252], [-10.84, 7.665, -3.252], [-2.168, 1.533, -3.252], [-8.672, 6.132, -3.252], [-4.336, 6.132, -3.252], [0.0, 0.0, -3.252], [0.0, 6.132, -3.252], [-8.672, 4.599, -1.084], [-4.336, 4.599, -1.084], [-8.672, 10.731, -1.084], [0.0, 4.599, -1.084], [-6.504, 9.198, -1.084], [-6.504, 3.066, -1.084], [-10.84, 9.198, -1.084], [-2.168, 3.066, -1.084], [-6.504, 7.665, 1.084], [-2.168, 7.665, 1.084], [-10.84, 7.665, 1.084], [-2.168, 1.533, 1.084], [-8.672, 6.132, 1.084], [-4.336, 6.132, 1.084], [-13.008, 6.132, 1.084], [0.0, 6.132, 1.084], [-8.672, 4.599, 3.252], [-4.336, 4.599, 3.252], [-8.672, 10.731, 3.252], [0.0, 4.599, 3.252], [-6.504, 9.198, 3.252], [-6.504, 3.066, 3.252], [2.168, 3.066, 3.252], [-2.168, 3.066, 3.252], [-6.504, 7.665, 5.42], [-2.168, 7.665, 5.42], [-10.84, 7.665, 5.42], [-2.168, 1.533, 5.42], [-8.672, 6.132, 5.42], [-4.336, 6.132, 5.42], [-13.008, 6.132, 5.42], [0.0, 6.132, 5.42], [-4.331, 4.588, 7.565], [-2.188, 9.226, 7.57], [-8.676, 10.706, 7.578], [-0.004, 4.582, 7.58], [-6.49, 9.201, 7.595], [-2.167, 3.039, 7.613], [-10.842, 9.17, 7.621], [-8.679, 4.643, 7.63], [-0.039, 6.209, 9.668], [-4.335, 6.145, 9.707], [-2.208, 7.722, 9.746], [-2.122, 1.483, 9.782], [-6.485, 7.698, 9.78], [-8.661, 12.141, 9.807], [-10.892, 7.638, 9.804], [-8.672, 6.192, 9.834], [-4.283, 4.52, 11.783], [-2.081, 3.044, 11.934], [-6.524, 3.111, 11.947], [-6.363, 9.233, 11.957], [0.095, 4.855, 11.983], [-8.696, 10.612, 11.981], [2.022, 2.886, 12.076], [-8.622, 4.757, 12.071], [-0.392, 2.871, 13.742], [-0.126, 0.357, 13.815], [-3.98, 5.819, 14.031], [-2.034, 7.653, 14.064], [0.327, 6.265, 14.122], [-5.758, 7.867, 14.188], [-10.857, 7.816, 14.222], [1.946, 4.205, 14.544], [-2.832, 2.329, 14.781], [-9.897, 5.248, 14.771], [-8.402, 7.886, 15.477], [-4.122, 9.208, 15.773], [2.652, 6.186, 15.849], [-0.917, 4.769, 15.853], [-6.251, 4.631, 15.922], [-3.597, 4.569, 16.119], [0.515, 1.806, 16.335], [-8.557, 5.568, 17.01], [-9.186, 10.407, 17.256], [-3.107, 7.111, 17.261], [-2.022, 2.51, 17.292], [-5.718, 9.396, 18.041], [0.883, 6.412, 18.2], [-8.173, 8.111, 18.319], [-7.216, 3.553, 18.413], [-1.668, 5.001, 18.449], [-4.328, 3.427, 18.43], [-0.524, 0.578, 18.531], [-10.588, 6.532, 18.472], [-6.829, 6.026, 19.514], [-0.279, 3.024, 19.692], [-1.482, 7.53, 19.548], [-7.797, 10.643, 19.615], [-2.979, 5.418, 20.775], [-9.398, 8.571, 20.733], [-6.527, 8.505, 20.701], [-0.013, 5.573, 20.757], [-5.529, 3.909, 20.792], [-11.881, 7.018, 20.82], [-3.739, 8.568, 20.76], [2.859, 5.564, 20.778], [-6.224, 11.062, 21.963], [0.239, 8.01, 21.971], [-5.221, 6.422, 21.974], [1.339, 3.449, 21.956], [-6.714, 4.244, 23.174], [-0.154, 1.34, 23.155], [-10.28, 7.508, 23.143], [-3.836, 4.335, 23.182], [-5.03, 8.946, 23.175], [1.636, 5.961, 23.17], [-7.474, 7.475, 23.132], [-0.935, 4.48, 23.148], [-10.067, 9.972, 24.372], [-3.75, 6.838, 24.437], [-8.956, 5.363, 24.275], [-2.406, 2.326, 24.409], [-6.213, 9.419, 25.616], [0.398, 6.328, 25.562], [3.365, 6.353, 25.48], [-3.385, 9.362, 25.519], [-8.735, 7.892, 25.568], [-2.155, 4.872, 25.543], [-11.133, 6.412, 25.566], [-4.656, 3.411, 25.718]]}, "structure_relaxed_in_r2scan": {"lattice_angstrom": [[4.336, 6.132, 0.0], [-13.008, 6.132, 0.0], [1.58, 3.01, 42.76]], "species": ["Pb", "Pb", "Rh", "Rh", "Rh", "Pb", "Pb", "Pb", "Rh", "Rh", "Pb", "Rh", "Pb", "Rh", "Pb", "Ga", "Ga", "Rh", "Rh", "Ga", "Sb", "Ga", "Ga", "Sb", "Sb", "Sb", "Sb", "Sb", "Ga", "Sb", "Sb", "Ga", "Ga", "Ga", "Ga", "Ga", "Sb", "Sb", "Ga", "Ga", "Sb", "Sb", "Sb", "Sb", "Sb", "Sb", "Ga", "Ga", "Ga", "Ga", "Sb", "Sb", "Sb", "Sb", "Ga", "Ga", "Ga", "Ga", "Sb", "Sb", "Sb", "Sb", "Ga", "Ga", "Ga", "Ga", "Sb", "Sb", "Sb", "Sb", "Ga", "Ga", "Ga", "Ga", "Sb", "Sb", "Sb", "Sb", "Ga", "Ga", "Ga", "Ga", "Sb", "Sb", "Sb", "Sb", "Ga", "Ga", "Ga", "Ga", "Sb", "Ga", "Sb", "Sb", "Ga", "Ga", "Ga", "Sb", "Ga", "Ga", "Sb", "Sb", "Sb", "Ga", "Sb", "Ga", "Sb", "Ga", "Ga", "Ga", "Sb", "Sb", "Ga", "Sb", "Rh", "Ga", "Ga", "Sb", "Rh", "Sb", "Rh", "Ga", "Sb", "Sb", "Pb", "Rh", "Rh", "Pb", "Pb", "Rh", "Pb", "Rh", "Pb", "Pb", "Rh", "Pb", "Pb", "Rh", "Rh", "Rh", "Pb", "Rh", "Pb", "Pb", "Pb", "Rh", "Rh", "Pb", "Pb", "Rh", "Rh", "Rh", "Rh", "Pb", "Pb", "Pb", "Pb", "Rh", "Rh", "Pb", "Pb", "Rh", "Rh", "Rh", "Rh", "Pb", "Pb", "Pb", "Pb", "Rh", "Rh", "Pb", "Pb", "Rh", "Rh", "Rh", "Rh", "Pb", "Pb"], "cartesian_positions_angstrom": [[-4.262, 8.979, -16.453], [1.913, 5.894, -16.07], [-3.422, 4.415, -16.139], [-10.105, 7.353, -15.976], [-9.64, 10.097, -14.873], [-5.825, 5.373, -14.831], [0.773, 2.406, -14.81], [-4.663, 2.311, -14.633], [-8.806, 5.069, -14.67], [-2.004, 2.177, -14.627], [-7.147, 11.314, -14.521], [-3.658, 6.866, -14.608], [-2.006, 4.831, -13.866], [-6.909, 3.26, -13.61], [-8.994, 7.733, -13.554], [-4.968, 8.877, -13.659], [2.198, 4.542, -12.828], [0.013, 3.649, -12.482], [-8.817, 11.967, -12.383], [-7.894, 5.115, -12.335], [-2.068, 1.444, -12.091], [-4.164, 6.317, -12.095], [-0.01, 6.096, -11.818], [-2.051, 7.829, -11.653], [-6.46, 7.678, -11.789], [-11.392, 7.664, -11.704], [-8.753, 10.813, -10.019], [-4.294, 4.668, -9.892], [-2.234, 2.981, -9.826], [-8.694, 4.682, -9.788], [-0.044, 4.466, -9.66], [-6.561, 9.299, -9.714], [-6.493, 3.231, -9.536], [-10.823, 9.165, -9.578], [-8.712, 12.189, -7.688], [-4.312, 6.123, -7.643], [-2.177, 1.513, -7.607], [-6.486, 7.698, -7.591], [-8.643, 6.166, -7.577], [-0.016, 6.152, -7.568], [-2.162, 7.675, -7.536], [-10.857, 7.591, -7.495], [-8.672, 4.599, -5.42], [-4.336, 4.599, -5.42], [-8.672, 10.731, -5.42], [0.0, 4.599, -5.42], [-6.504, 9.198, -5.42], [-6.504, 3.066, -5.42], [-10.84, 9.198, -5.42], [-2.168, 3.066, -5.42], [-6.504, 7.665, -3.252], [-2.168, 7.665, -3.252], [-10.84, 7.665, -3.252], [-2.168, 1.533, -3.252], [-8.672, 6.132, -3.252], [-4.336, 6.132, -3.252], [0.0, 0.0, -3.252], [0.0, 6.132, -3.252], [-8.672, 4.599, -1.084], [-4.336, 4.599, -1.084], [-8.672, 10.731, -1.084], [0.0, 4.599, -1.084], [-6.504, 9.198, -1.084], [-6.504, 3.066, -1.084], [-10.84, 9.198, -1.084], [-2.168, 3.066, -1.084], [-6.504, 7.665, 1.084], [-2.168, 7.665, 1.084], [-10.84, 7.665, 1.084], [-2.168, 1.533, 1.084], [-8.672, 6.132, 1.084], [-4.336, 6.132, 1.084], [-13.008, 6.132, 1.084], [0.0, 6.132, 1.084], [-8.672, 4.599, 3.252], [-4.336, 4.599, 3.252], [-8.672, 10.731, 3.252], [0.0, 4.599, 3.252], [-6.504, 9.198, 3.252], [-6.504, 3.066, 3.252], [2.168, 3.066, 3.252], [-2.168, 3.066, 3.252], [-6.504, 7.665, 5.42], [-2.168, 7.665, 5.42], [-10.84, 7.665, 5.42], [-2.168, 1.533, 5.42], [-8.672, 6.132, 5.42], [-4.336, 6.132, 5.42], [-13.008, 6.132, 5.42], [0.0, 6.132, 5.42], [-4.333, 4.592, 7.565], [-2.186, 9.224, 7.569], [-8.669, 10.7, 7.565], [-0.014, 4.576, 7.57], [-6.483, 9.202, 7.589], [-2.178, 3.037, 7.607], [-10.847, 9.175, 7.616], [-8.673, 4.645, 7.628], [-0.064, 6.194, 9.655], [-4.338, 6.134, 9.711], [-2.218, 7.722, 9.749], [-2.139, 1.456, 9.758], [-6.478, 7.703, 9.773], [-8.665, 12.147, 9.768], [-10.89, 7.646, 9.803], [-8.668, 6.212, 9.809], [-4.263, 4.501, 11.779], [-2.073, 3.006, 11.906], [-6.514, 3.11, 11.939], [-6.357, 9.233, 11.956], [0.063, 4.828, 11.969], [-8.675, 10.64, 11.957], [2.041, 2.932, 12.068], [-8.614, 4.767, 12.045], [-0.417, 2.843, 13.742], [-0.138, 0.338, 13.83], [-3.962, 5.839, 14.013], [-2.005, 7.668, 14.062], [0.353, 6.305, 14.075], [-5.746, 7.878, 14.197], [-10.855, 7.786, 14.185], [1.957, 4.192, 14.559], [-2.828, 2.328, 14.83], [-9.813, 5.256, 14.757], [-8.391, 7.92, 15.509], [-4.158, 9.246, 15.78], [2.661, 6.186, 15.839], [-0.884, 4.801, 15.805], [-6.23, 4.614, 15.938], [-3.578, 4.582, 16.118], [0.518, 1.846, 16.333], [-8.536, 5.584, 17.01], [-9.342, 10.359, 17.341], [-3.112, 7.121, 17.253], [-2.025, 2.509, 17.317], [-5.718, 9.406, 18.059], [0.898, 6.424, 18.216], [-8.16, 8.107, 18.333], [-7.196, 3.584, 18.422], [-1.575, 5.002, 18.415], [-4.341, 3.426, 18.417], [-0.527, 0.563, 18.539], [-10.604, 6.528, 18.428], [-6.81, 6.034, 19.556], [-0.254, 3.015, 19.688], [-1.501, 7.518, 19.522], [-7.813, 10.641, 19.619], [-2.976, 5.405, 20.75], [-9.395, 8.552, 20.74], [-6.497, 8.524, 20.691], [-0.021, 5.593, 20.776], [-5.499, 3.884, 20.795], [-11.866, 7.014, 20.813], [-3.723, 8.58, 20.762], [2.857, 5.548, 20.797], [-6.246, 11.064, 21.957], [0.244, 7.999, 21.987], [-5.214, 6.424, 21.988], [1.311, 3.44, 21.943], [-6.689, 4.26, 23.172], [-0.156, 1.346, 23.164], [-10.31, 7.492, 23.159], [-3.801, 4.303, 23.157], [-5.058, 8.976, 23.174], [1.634, 5.957, 23.195], [-7.478, 7.5, 23.13], [-0.947, 4.474, 23.162], [-10.078, 9.976, 24.351], [-3.803, 6.82, 24.406], [-8.933, 5.378, 24.261], [-2.418, 2.316, 24.448], [-6.216, 9.431, 25.641], [0.367, 6.316, 25.574], [3.389, 6.336, 25.473], [-3.41, 9.319, 25.474], [-8.751, 7.944, 25.556], [-2.204, 4.89, 25.547], [-11.12, 6.418, 25.585], [-4.679, 3.44, 25.727]]}}], "notes_on_the_results": {"notes": ["the calculated gap is 0.2 to 0.4 eV narrower than the measured one"]}, "run_times": ["structure search with the learned potential PET-MAD, 2 runs (179 to 191 atoms): 1,008 to 1,076 s each on 16 vCPUs (AMD EPYC).", "r²SCAN relaxation in our DFT code (179 atoms): 174 s on 60 vCPUs (AMD EPYC).", "r²SCAN single point in our DFT code (179 atoms): 465 s on 60 vCPUs (AMD EPYC)."]}